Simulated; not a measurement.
{"material": "amorphous Hf₆₆Al₁₉Ti₁₅ oxide", "family": "amorphous high-κ oxides", "design": {"base": "Hf", "second": "Al", "second_percent": 19, "third": "Ti", "third_percent": 15, "fourth": null, "fourth_percent": 0, "nitrogen": 0}, "nominal_atomic_percent": {"Al": 6.54, "Hf": 22.72, "O": 65.58, "Ti": 5.16}, "method": "One cell of this glass, which learned potentials quenched from the melt and DFT then relaxed. One cell's values scatter about the glass's. Springs kept the hot anions from pairing. So fast a quench leaves more disorder than a real glass has, and the composition may really crystallise or unmix. VASP then calculated the cells in r²SCAN+rVV10 at one k-point, without spin. A cell counts as relaxed if no force is over 0.15 eV/Å. A learned potential proposes how the ions follow a strain or a field, and directions in which it slides are pinned. That can leave one cell's modulus a fifth too high. The moduli are Voigt's averages, an upper bound. Neighbours are counted within 1.32 times the cation's usual distance to its three nearest anions, and their means are over the cations. The mean bond length averages each kind of bond's median. The formation energy is from the elements' crystals and molecules, whose runs had their own cutoff and k-meshes, with no correction. The electrons' responses are plain r²SCAN's. The spectrum is of independent electrons on a finer mesh, with the empty bands raised by HSE06's shift. Tauc's line is fitted where α is 30,000 to 200,000 per cm, and no gap is given where it ends well below the cells' lowest transitions. The index is at 633 nm, from ε∞ in a finite field, with that spectrum's dispersion.", "check_against_measurements": {"summary": "Against measurements on dense films and bulk glasses of oxides and oxynitrides, this method's mean error, and its root-mean-square error in a change, were: density 1% low and 5% (45 cases); Young's modulus 18% low and 21% (29 cases); index 1% high and 3% (34 cases); dielectric constant κ 3% low and 37% (76 cases); Tauc gap 13% low and 23% (31 cases, and 1 with no value). Over amorphous materials of all sorts, they were 1% high and 2% for 50 bond lengths, and 1% high and 13% for 53 coordination numbers. No formation energy or thermal conductivity was compared.", "properties": {"density": {"bar": "met", "least_change_taken_as_resolved": "12%"}, "Young's modulus": {"bar": "missed, with an error in a change of 21% (23% among films), against a bar of 11% and 64% for predicting no change", "least_change_taken_as_resolved": "26%"}, "refractive index": {"bar": "missed, with an error in a change of 4.1% among films, against a bar of 3.5% and 19% for predicting no change", "least_change_taken_as_resolved": "7%"}, "dielectric constant κ": {"bar": "missed, with an error in a change of 37% (45% among films), against a bar of 15% and 90% for predicting no change", "least_change_taken_as_resolved": "57%"}, "Tauc gap": {"bar": "missed, with an error in a change of 23%, against a bar of 9% and 39% for predicting no change", "least_change_taken_as_resolved": "26%"}, "mean bond length": {"bar": "missed, with an error in a change of 2.7% among films, against a bar of 2% and 22% for predicting no change", "least_change_taken_as_resolved": "4%"}, "mean coordination number": {"bar": "missed, with an error in a change of 13% (15% among films), against a bar of 10% and 69% for predicting no change", "least_change_taken_as_resolved": "17%"}}}, "atoms_in_the_cell": {"Al": 6, "Hf": 23, "O": 65, "Ti": 5}, "density_g_per_cm3": 7.875, "youngs_modulus_gpa": 157.515, "mean_coordination": 5.882, "mean_bond_length_angstrom": 2.04, "formation_energy_ev_per_atom": -3.594, "static_dielectric_constant": 17.797, "refractive_index": 2.08, "tauc_gap_ev": 4.612, "bulk_modulus_gpa": 132.751, "shear_modulus_gpa": 60.478, "electronic_dielectric_constant": 4.194, "hse06_gap_between_levels_at_gamma_ev": 4.622, "failures": [], "structure_from_the_learned_potential": {"cubic_cell_side_angstrom": 10.572, "positions_angstrom": {"Al": [[9.692, 1.342, 5.738], [0.589, 5.495, 1.942], [5.658, 6.125, 4.568], [1.618, 0.981, 3.694], [6.635, 6.011, 7.675], [0.577, 3.507, 9.33]], "Hf": [[6.087, 6.197, 0.57], [7.404, 3.159, 5.3], [2.326, 0.452, 9.859], [0.624, 8.852, 2.034], [5.787, 2.502, 0.866], [3.964, 10.263, 2.298], [8.181, 1.35, 8.536], [2.69, 7.866, 10.134], [10.022, 6.864, 9.739], [5.003, 10.519, 5.549], [0.121, 9.11, 7.555], [10.019, 1.755, 1.287], [7.146, 0.334, 3.308], [0.306, 7.033, 4.879], [2.235, 1.615, 6.83], [8.402, 7.454, 2.774], [5.5, 9.0, 8.765], [3.831, 4.915, 9.131], [2.598, 3.154, 1.174], [8.196, 9.444, 0.105], [3.404, 6.613, 2.533], [4.236, 2.933, 4.397], [3.374, 7.176, 6.332]], "O": [[9.257, 2.984, 6.263], [9.861, 8.457, 3.693], [5.5, 6.266, 2.528], [6.798, 7.897, 7.493], [2.224, 4.881, 2.299], [8.052, 6.123, 1.28], [5.289, 10.565, 7.589], [5.783, 5.646, 9.201], [4.095, 6.972, 4.368], [1.397, 9.451, 0.198], [8.364, 6.007, 8.6], [0.819, 0.999, 5.292], [5.838, 0.671, 1.711], [3.363, 1.612, 8.59], [6.691, 4.242, 1.008], [10.158, 4.079, 1.256], [9.081, 0.695, 10.334], [5.612, 4.332, 4.735], [1.186, 3.068, 7.65], [1.538, 7.354, 3.167], [0.973, 2.024, 10.401], [6.492, 8.111, 10.469], [4.295, 3.114, 2.42], [7.087, 9.913, 5.345], [3.893, 7.494, 8.471], [3.29, 1.142, 0.957], [6.379, 2.034, 9.55], [3.839, 9.088, 6.039], [5.287, 6.302, 6.403], [9.331, 3.038, 8.902], [1.972, 10.022, 2.942], [0.041, 5.143, 8.832], [10.363, 5.387, 6.209], [3.43, 0.993, 3.989], [1.069, 7.714, 8.805], [8.018, 4.221, 3.685], [2.051, 4.256, 10.092], [8.087, 2.296, 1.776], [7.504, 4.766, 6.692], [4.3, 3.451, 10.504], [7.649, 9.279, 2.178], [3.885, 6.259, 0.328], [1.005, 6.727, 0.671], [6.004, 1.772, 4.381], [7.233, 7.137, 4.521], [10.111, 0.041, 2.156], [2.63, 5.465, 7.544], [4.744, 3.728, 7.784], [2.397, 3.261, 5.367], [4.193, 1.725, 6.217], [9.403, 8.086, 6.233], [1.354, 8.177, 6.19], [9.91, 5.957, 3.124], [9.399, 0.308, 7.174], [5.349, 9.768, 3.643], [3.491, 8.401, 1.587], [7.168, 10.177, 9.126], [6.882, 2.018, 7.035], [8.539, 1.393, 4.422], [2.02, 5.887, 5.166], [1.442, 0.039, 7.964], [3.833, 9.605, 9.844], [9.323, 8.646, 9.055], [1.185, 2.212, 2.516], [9.502, 8.073, 0.945]], "Ti": [[7.642, 8.319, 5.944], [5.21, 2.047, 8.016], [9.199, 4.571, 7.593], [1.525, 4.622, 6.381], [8.346, 4.276, 1.981]]}}, "structure_relaxed_by_dft": {"cubic_cell_side_angstrom": 10.536, "positions_angstrom": {"Al": [[9.651, 1.324, 5.697], [0.564, 5.428, 1.923], [5.645, 6.125, 4.573], [1.623, 1.024, 3.711], [6.623, 5.996, 7.658], [0.577, 3.515, 9.282]], "Hf": [[6.054, 6.19, 0.578], [7.393, 3.163, 5.244], [2.336, 0.436, 9.826], [0.624, 8.751, 2.016], [5.688, 2.454, 0.839], [3.926, 10.236, 2.32], [8.128, 1.34, 8.482], [2.669, 7.822, 10.113], [9.923, 6.846, 9.721], [5.039, 10.478, 5.592], [0.122, 9.082, 7.563], [9.983, 1.732, 1.221], [7.116, 0.281, 3.3], [0.32, 7.034, 4.872], [2.234, 1.604, 6.819], [8.361, 7.344, 2.777], [5.571, 8.989, 8.83], [3.809, 4.952, 9.077], [2.566, 3.168, 1.138], [8.323, 9.52, 0.249], [3.386, 6.595, 2.562], [4.245, 2.915, 4.371], [3.363, 7.166, 6.343]], "O": [[9.248, 2.978, 6.199], [9.81, 8.428, 3.672], [5.515, 6.266, 2.568], [6.78, 7.905, 7.491], [2.197, 4.853, 2.312], [8.043, 6.03, 1.24], [5.41, 0.006, 7.603], [5.783, 5.608, 9.181], [4.096, 6.996, 4.387], [1.378, 9.424, 0.182], [8.331, 6.031, 8.537], [0.817, 0.984, 5.293], [5.811, 0.625, 1.706], [3.381, 1.577, 8.546], [6.576, 4.198, 1.008], [10.099, 4.051, 1.207], [9.196, 0.757, 10.14], [5.602, 4.327, 4.719], [1.201, 3.069, 7.627], [1.592, 7.401, 3.233], [1.025, 2.056, 10.357], [6.535, 8.065, 10.474], [4.263, 3.108, 2.397], [7.102, 9.878, 5.318], [3.882, 7.389, 8.495], [3.318, 1.155, 0.943], [6.352, 2.075, 9.488], [3.832, 9.092, 6.12], [5.279, 6.288, 6.404], [9.287, 3.04, 8.832], [1.857, 10.061, 2.873], [0.004, 5.136, 8.814], [10.342, 5.385, 6.174], [3.409, 0.995, 3.952], [1.044, 7.664, 8.799], [7.999, 4.213, 3.606], [2.019, 4.32, 10.059], [8.038, 2.237, 1.681], [7.492, 4.762, 6.65], [4.235, 3.437, 10.422], [7.561, 9.143, 2.233], [3.886, 6.237, 0.381], [1.012, 6.739, 0.737], [5.992, 1.762, 4.352], [7.244, 7.075, 4.558], [9.824, 10.429, 1.877], [2.582, 5.461, 7.502], [4.68, 3.755, 7.714], [2.39, 3.212, 5.314], [4.188, 1.708, 6.191], [9.401, 8.047, 6.231], [1.378, 8.151, 6.209], [9.943, 5.954, 3.15], [9.326, 0.287, 7.119], [5.301, 9.728, 3.673], [3.429, 8.383, 1.607], [7.15, 10.202, 9.296], [6.847, 2.053, 6.96], [8.535, 1.379, 4.348], [2.044, 5.862, 5.12], [1.413, 0.061, 7.96], [3.828, 9.553, 9.795], [9.294, 8.662, 9.07], [1.112, 2.16, 2.481], [9.449, 7.962, 0.97]], "Ti": [[7.643, 8.288, 5.943], [5.193, 2.089, 7.97], [9.18, 4.558, 7.541], [1.533, 4.598, 6.302], [8.253, 4.184, 1.89]]}}, "run_times": ["melt and quench on the learned potential PET-MAD-S 1.6 (with VASP's single points, to correct its pressure), 6 runs (96 to 101 atoms): 4,054 to 19,964 s each on 4 vCPUs (AMD EPYC, Intel Xeon).", "r²SCAN+rVV10 relaxation in VASP, 6 runs (96 to 101 atoms): 464 to 2,108 s each on 16 vCPUs (AMD EPYC, Intel Xeon).", "r²SCAN response to a field in VASP, 4 runs (96 to 101 atoms): 1,129 to 1,856 s each on 16 vCPUs (AMD EPYC).", "r²SCAN+rVV10 force constants in VASP, 4 runs (96 to 101 atoms): 753 to 1,226 s each on 16 vCPUs (AMD EPYC).", "r²SCAN+rVV10 elastic constants in VASP, 6 runs (96 to 101 atoms): 1,473 to 3,619 s each on 16 vCPUs (AMD EPYC).", "HSE06 levels in VASP, 4 runs (96 to 101 atoms): 159 to 281 s each on 16 vCPUs (AMD EPYC, Intel Xeon).", "r²SCAN optical spectrum in VASP, 4 runs (96 to 101 atoms): 527 to 1,198 s each on 16 vCPUs (AMD EPYC)."]}